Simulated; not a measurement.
{"formula": "ScAl2Ge", "space_group": "P4/mmm", "property": "relaxed structure and formation energy", "method": {"name": "r²SCAN", "program": "dft", "known_error": "On alloys and other crystals with few anions or none in our tests, it missed measured formation enthalpies by 0.05 eV per atom and volumes by 1.5% on average. Its competing phases and elements may have used any of our builds. Put on one zero, their energies agreed within 0.13 meV per atom in nine of ten, but about one magnetic run in fifty ended in another state."}, "notes": ["A learned potential took the relaxation's first steps, and DFT finished it. No distortion of lower symmetry was looked for, except any that an order of spins or orbitals brings, so the crystal may be unstable against one.", "The hull is built from a list of measured and predicted phases of these elements, in the same method. Most of those were relaxed by a learned potential and then loosely by DFT, which in a few left the potential's cell as it was.", "In our tests the cohesive energies of 22 transition metals missed by 0.4 eV per atom on average, and a compound carries its elements' errors in proportion.", "The states at the Fermi level are averaged over about 0.1 eV.", "The formation energy is relative to hcp Sc (ferromagnetic in r²SCAN, unlike the real metal; the moments lower that metal by about 40 meV per Sc atom), fcc Al and diamond Ge."], "values": {"formation_energy_eV_per_atom": -0.403, "energy_above_hull_meV_per_atom": 79, "cohesive_energy_eV_per_atom": 4.18, "band_gap_eV": 0.0, "states_at_fermi_level_per_eV_per_atom": 0.35, "unenhanced_sommerfeld_coefficient_mJ_per_K2_per_mol_of_atoms": 0.83, "density_g_per_cm3": 4.13, "volume_Å3_per_atom": 17.26, "magnetic_order": "none", "dimensions_of_bonding": 3, "is_polar": false, "nearest_neighbours_Å": {"Al–Al": 2.83, "Sc–Ge": 2.83}, "neighbours": {"Sc": "4 Ge at 2.83 Å and 8 Al at 2.94 Å [cuboctahedron]", "Al": "4 Al at 2.83 Å, 4 Sc at 2.94 Å and 4 Ge at 2.94 Å [cuboctahedron]", "Ge": "4 Sc at 2.83 Å and 8 Al at 2.94 Å [cuboctahedron]"}, "shortest_distances_of_other_pairs_Å": {"Sc–Sc": 4.0, "Ge–Ge": 4.0}, "lowest_mixture_of_other_formulas": [{"formula": "ScAlGe", "space_group": "Cmcm", "share_of_atoms": 0.375, "formation_energy_eV_per_atom": -0.639, "structure_is_from": "the Materials Project"}, {"formula": "ScAl3", "space_group": "Pm-3m", "share_of_atoms": 0.333, "formation_energy_eV_per_atom": -0.481, "structure_is_from": "the Materials Project"}, {"formula": "ScAl3Ge3", "space_group": "R-3", "share_of_atoms": 0.292, "formation_energy_eV_per_atom": -0.28, "structure_is_by_analogy": true}], "energy_above_that_mixture_meV_per_atom": 79}, "structure": {"cell": {"a": 3.995, "c": 4.325}, "sites": [["Sc", "1a", 0, 0, 0], ["Al", "2e", 0, 0.5, 0.5], ["Ge", "1c", 0.5, 0.5, 0]], "relaxed_in": "r²SCAN", "before_relaxation": {"source": "a calculated one from the Alexandria database", "space_group": "P4/mmm", "cell": {"a": 4.063, "c": 4.253}, "sites": [["Sc", "1a", 0, 0, 0], ["Al", "2e", 0, 0.5, 0.5], ["Ge", "1c", 0.5, 0.5, 0]]}}, "notes_on_the_results": {"notes": ["Another structure of this formula, one from Alexandria in space group I4/mmm, lies 35 meV per atom below the crystal. That structure has a formation energy of −0.437 eV per atom and 17.4 Å³ per atom, and is listed with 4 atoms in its primitive cell. On its own mesh of k-points, that structure's gap is zero in r²SCAN.", "No lower state came from starting with parallel or opposed spins."]}, "run_times": {"relaxation_and_ground_state": ["The learned potential PET-MAD, first guess at the structure, which DFT may not use (4 atoms): 15 s on 4 vCPUs (AMD EPYC).", "r²SCAN single point, 10 runs: from 4 s (4 atoms, 500 k-points, light settings) to 12 s (4 atoms, 490 k-points, spin-polarised, light settings) on 4 vCPUs (Intel Xeon), summing to 66 s.", "r²SCAN relaxation (4 atoms, 588 k-points, 7 steps): 10 s on 4 vCPUs (Intel Xeon).", "r²SCAN relaxation (4 atoms, 3,042 k-points, 5 steps): 9 s on 16 vCPUs (AMD EPYC).", "r²SCAN single point with band energies (4 atoms, 588 k-points, bands at 273 k-points): 6 s on 4 vCPUs (Intel Xeon).", "Together these used 8.9 vCPU-minutes."]}}